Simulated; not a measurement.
{"formula": "Sr2ZnSi2O7", "space_group": "P-42_1m", "property": "point defect", "of": {"defect": "Li on Zn's site"}, "method": {"name": "r²SCAN supercell at one k-point, searched from several starting structures in PBEsol, corrected for its size, and set against HSE06's band edges", "program": "VASP 6.6.1, with our DFT code for the band edges and the permittivity, and pydefect 0.10.1 for the correction", "known_error": "Twenty-four acceptors' levels were 0.26 eV from measured ones on average, and mostly too deep, and localised holes were up to 0.8 eV too deep; formation energies were 0.5 eV off for Schottky and Frenkel pairs, nearly all in halides, and a like calculation of neutral oxygen vacancies was 0.8 eV off."}, "notes": ["Charges from +1 to −1 were calculated, in a supercell of 48 atoms whose images lie 9.5 Å apart. There, at one mean-value k-point, away from Γ, VASP relaxed nine defect structures with PBEsol, and then, with r²SCAN, the best at each charge that the defect held. A relaxation stops, often at its first step in the second functional, once it is predicted to gain under 4 meV more in the first or 8 meV in the second, and that gain is counted. One that runs out of steps may have up to 50 meV left. The size correction (after Kumagai and Oba) uses a static permittivity of 6.9 to 8.8 by axis.", "The remaining notes are on the crystal's structure and ground state.", "The gap in r²SCAN is typically 20 to 30% too narrow, by our tests."], "caution": "Some of these results are doubtful; see the notes after them.", "values": {"host_band_gap_eV": 5.81, "stable_charges": [0, -1], "further_charges_may_be_stable": true, "transition_levels": [{"charges": "0/-1", "above_valence_band_eV": 1.42, "below_conduction_band_eV": 4.39, "kind": "hole localised at the defect"}], "formation_energy_with_fermi_level_at_valence_band_top_eV": {"0": 1.54, "-1": 2.97}, "formation_energy_with_fermi_level_in_mid_gap_eV": 0.06, "growth_for_these_energies": {"favours_the_defect": "most", "chemical_potentials_from_elements_at_0_K_eV": {"Li": -2.86, "Zn": -2.44}, "in_equilibrium_with": ["O₂ gas at 1000 K and 1 bar", "solid SrSiO₃ from the Materials Project", "solid Li₂SrSiO₄ from the Materials Project"]}, "unpaired_electrons": {"0": 1, "-1": 0}, "capture_of_a_carrier": {"charge_before": 0, "captures": "electron", "zero_phonon_line_eV": 4.39, "relaxation_energy_eV": 1.69, "mean_phonon_energy_meV": 64, "huang_rhys_factor": 26.5, "classical_barrier_to_nonradiative_capture_eV": 1.07, "emission_peak_if_radiative_eV": 2.7, "emission_width_at_300_K_eV": 0.84}}, "structure": {"cell": {"a": 8.002, "c": 5.169}, "sites": [["Sr", "4e", 0.1655, 0.6655, 0.4931], ["Zn", "2a", 0, 0, 0], ["Si", "4e", 0.3613, 0.8613, 0.0529], ["O", "2c", 0, 0.5, 0.8393], ["O", "4e", 0.3603, 0.8603, 0.7432], ["O", "8f", 0.0799, 0.1903, 0.8012]], "relaxed_in": "r²SCAN", "starting_structure": "a calculated one from the Materials Project"}, "ground_state": {"method": "r²SCAN", "program": "our DFT code", "energy_above_hull_meV_per_atom": 0, "magnetic_order": "none"}, "notes_on_the_results": {"notes": ["Aligned by the mean electrostatic potential, HSE06's valence-band top lies 0.91 eV below r²SCAN's, and its conduction-band bottom 0.31 eV above r²SCAN's, whose gap is 4.59 eV with the supercell's settings. Unless it is said below, a deep level stays put while those edges move, so its depth changes by that edge's shift.", "At the level (0/−1) the hole is localised on a pair of O that were 3.13 Å apart. Its energy is taken from the orbital that it empties, in the distorted cell with that orbital filled, since r²SCAN would spread it out, and moves with the valence-band top from r²SCAN to HSE06. It isn't known whether the defect can turn positive, since no starting structure put a second hole into the first one's distortion.", "At a charge of −1, it has 4 O at 1.96 Å, where Zn had 4 O at 1.95 Å. At a charge of 0 the defect has the localised hole. It is shared by two O, which close from 3.13 to 2.45 Å and hold 56% and 30% of its orbital.", "At a charge of 0 the defect can capture an electron from the conduction-band bottom, which frees 4.39 eV. The atoms then move, by 4.5 amu^½ Å in mass-weighted distance, and give 1.69 eV to phonons, so the emission peaks at 2.70 eV. Of that relaxation, 0.47 eV is the correction for the cell's size, mostly for the ions' polarisation beyond it. The motion and its forces are only those within the cell. By the forces that set off that motion, the phonons' mean energy is 64 meV, and so the Huang–Rhys factor is 27. That makes the band 0.77 eV wide at half its height in the cold, and 0.84 eV at 300 K. The two states' parabolas cross 1.1 eV up, which is the classical barrier to capture without light. Any error in HSE06's gap passes into these energies. Stiff modes rule the phonons' mean energy, so the Huang–Rhys factor is a lower bound. In our tests in GaN, this method's emission peaks were 0.15 to 0.9 eV too low.", "By this method a hole also traps itself in the perfect crystal, by 0.59 eV, so no more than the rest of its depth binds it to the defect.", "With the Fermi level at the valence-band top, the formation energy is 3.00 eV at a charge of +1. By these runs that charge is never stable, and in a larger cell the defect may not keep it.", "O₂ is taken as no richer than at 1000 K and 1 bar, and all else is at 0 K. With the Fermi level less than 2.84 eV below the conduction-band bottom its energy is below zero, so it would form until it had pushed the Fermi level back.", "Only the nearest neighbours are listed, so longer bonds may be left out. HSE06 often makes so wide a gap too narrow, by a few tenths of an eV or, in the widest, by over 2 eV, so levels may lie further from one edge or both than is given, and one just inside the true gap may be missed. The edges' error also passes into the formation energies of charged states, and of those with a shallow or localised carrier."]}, "run_times": {"this_property": ["Our DFT code, r²SCAN single point (24 atoms, 24 k-points): 7 s on 4 vCPUs (AMD EPYC 9R45).", "Our DFT code, HSE06 single point (24 atoms, 16 k-points): 37 s on 16 vCPUs (Intel Xeon).", "Our DFT code, r²SCAN single point with band energies (24 atoms, 54 k-points, bands at 4 k-points): 20 s on 4 vCPUs (Intel Xeon).", "Our DFT code, r²SCAN DFPT Γ-point phonons, permittivity and Born charges with their ground state (24 atoms, 24 k-points, further k-points of its own for the field's response): 2.5 min on 4 vCPUs (Intel Xeon 6975P-C).", "pydefect, finite-size charge corrections, 12 runs: 2 to 3 s each on 4 vCPUs (AMD EPYC), summing to 26 s.", "Its runs, timed or not, include those on the perfect crystal, and any on an element, but not those behind its hull of competing phases."]}}